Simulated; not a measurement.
{"formula": "ScFe2", "space_group": "P6_3/mmc", "property": "relaxed structure and ground state", "method": {"name": "optB86b-vdW", "program": "VASP 6.6.1", "in_general": "The crystal is relaxed with density functional theory in VASP, a plane-wave PAW code, using optB86b-vdW, a nonlocal van der Waals functional, with spin. DFT starts from a learned potential's guess (PET-MAD or PET-OMat) where that lies near the starting structure, and from the starting structure too where the guess goes far. A few collinear magnetic orders are tried wherever a moment survives, and the relaxation keeps the starting symmetry unless such an order lowers it. All this is at 0 K, for perfectly ordered crystals, without zero-point energy, spin–orbit coupling or a Hubbard U. VASP gives the energies, forces and stresses, and our own optimiser moves the atoms and the cell, with the stress corrected for the finite cutoff.", "caveats": ["This functional's exchange is a GGA's, which makes a magnetic insulator's gap far too narrow, or closes it. In our test rev-vdW-DF2 gave NiCl₂ 1.0 eV, where HSE06 gave 4.2."]}, "notes": ["This functional's exchange is a GGA's, which makes a magnetic insulator's gap far too narrow, or closes it. In our test rev-vdW-DF2 gave NiCl₂ 1.0 eV, where HSE06 gave 4.2."], "values": {"volume_Å3_per_atom": 13.54, "density_g_per_cm3": 6.41, "band_gap_eV": 0.0, "magnetic_order": "ferromagnetic", "net_spin_moment_μB_per_formula_unit": 2.51, "largest_atomic_spin_moment_μB": 1.58}, "structure": {"cell": {"a": 4.852, "c": 7.967}, "sites": [["Sc", "4f", "1/3", "2/3", 0.0627], ["Fe", "2a", 0, 0, 0], ["Fe", "6h", 0.8319, 0.6638, 0.25]], "relaxed_in": "optB86b-vdW", "starting_structure": "a calculated one from the Materials Project", "before_relaxation": {"space_group": "P6_3/mmc", "cell": {"a": 4.988, "c": 8.138}, "sites": [["Sc", "4f", "1/3", "2/3", 0.0633], ["Fe", "2a", 0, 0, 0], ["Fe", "6h", 0.8331, 0.6662, 0.25]]}}, "notes_on_the_results": {"notes": ["Relaxed ScFe₂: space group P6_3/mmc, 12 atoms in the primitive cell, 13.54 Å³ per atom, 6.41 g/cm³", "Neighbours: Sc has 12 Fe at 2.85 Å and 4 Sc (3 at 2.97 and 1 at 2.98 Å). Fe1 has 6 Fe at 2.44 Å and 6 Sc at 2.85 Å [icosahedron]. Fe2 has 6 Fe (2 at 2.41, 2 at 2.44 and 2 at 2.45 Å) and 6 Sc at 2.85 Å [icosahedron].", "Elemental Fe couldn't be calculated in optB86b-vdW, so there is no formation energy.", "Magnetism: ferromagnetic, with a net moment of 2.51 μB per formula unit (μ₀M = 0.721 T). The moments within atomic spheres, whose radii are about 0.4 of each atom's shortest bond and so grow with it, are Sc −0.33, Fe1 1.47, Fe2 1.58 μB. The opposed moments on Sc are too small to count in the order's name, and over 0.5 μB they would make it ferrimagnetic.", "This is the lowest state found from 17 collinear starts. On the structure relaxed from parallel spins, rougher runs with fewer k-points give the states these energies in meV per Fe, by the share of pairs that are opposed: parallel, 0; none of Fe2–Fe2 at 2.41 Å and half of Fe1–Fe2 at 2.44 Å, +46; 2/3 of Fe2–Fe2 at 2.41 Å and none of Fe1–Fe2 at 2.44 Å, +53. With each relaxed and with the full k-points, the best other state lies 43 meV per Fe higher. The list leaves out further states, from +74 up.", "Band gap (optB86b-vdW): none, so it is a metal. The density of states at the Fermi level, averaged over about 0.1 eV, is 0.81 per eV per atom. Its spin polarisation is 24%, in favour of the majority spin."]}, "run_times": {"this_calculation": ["VASP, optB86b-vdW single point, 17 runs (12 atoms): from 96 s (196 k-points, light settings) to 86 min (196 k-points, spin-polarised, light settings) on 16 vCPUs, summing to 3.1 h.", "VASP, optB86b-vdW single point, 6 runs (24 atoms, 96 k-points, spin-polarised, light settings): 20 min to 3.0 h each on 32 vCPUs, summing to 7.5 h.", "The learned potential PET-OMat, finite-difference Hessian to precondition DFT's relaxation, 6 runs: from 7 s (12 atoms) to 22 s (24 atoms) on 4 vCPUs (AMD EPYC), summing to 84 s.", "VASP, optB86b-vdW relaxation, 5 runs (12 atoms, spin-polarised): from 13 min (144 k-points, 4 steps) to 33 min (320 k-points, 3 steps) on 16 vCPUs, summing to 1.9 h.", "VASP, optB86b-vdW relaxation (24 atoms, 60 k-points, spin-polarised, 5 steps): 4.7 h on 32 vCPUs (AMD EPYC).", "VASP, optB86b-vdW single point with band energies (12 atoms, 320 k-points, bands at 88 k-points, spin-polarised): 20 min on 16 vCPUs (AMD EPYC).", "Together these used 475 vCPU-hours."]}}